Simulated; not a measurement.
{"formula": "CaLaPH2", "space_group": "Cmcm", "property": "effective masses", "method": {"name": "r²SCAN without spin–orbit coupling or phonons, as the bare bands' conductivity masses, averaged over each edge's carriers at 300 K", "program": "The DFT code and BoltzTraP2 26.3.1", "known_error": "In our tests against HSE06 with spin–orbit coupling, r²SCAN's mean masses were 8% off for the electrons of 12 semiconductors and 13% off for the holes of nine, which were mostly too light."}, "notes": ["A carrier's mass is the harmonic mean over directions.", "The distance to the next band is the least at one k-point, among the states within 0.1 eV of the edge.", "Coordinates of k are in the reciprocal axes of the conventional cell."], "caution": "Some of these results are doubtful; see the notes after them.", "values": {"electron_mass_mₑ": 0.42, "electron_masses_by_direction_mₑ": {"along c": 0.25, "along a": 0.45, "along b": 1.0}, "electron_density_of_states_mass_mₑ": 0.67, "effective_density_of_conduction_states_at_300_K_per_cm3": 1.4e+19, "conduction_bottom_at": "zone-boundary point k = (0, 1, 0)", "distance_to_the_next_conduction_band_eV": 0.2, "hole_mass_mₑ": 0.32, "hole_masses_by_direction_mₑ": {"along c": 0.15, "along b": 0.76, "along a": 0.86}, "hole_density_of_states_mass_mₑ": 0.44, "effective_density_of_valence_states_at_300_K_per_cm3": 7.4e+18, "valence_top_at": "zone-boundary point k = (0, 1, 0)", "distance_to_the_next_valence_band_eV": 0.57}, "structure": {"cell": {"a": 4.004, "b": 11.962, "c": 7.432}, "sites": [["Ca", "4a", 0, 0, 0], ["La", "4c", 0, 0.2618, 0.25], ["P", "4c", 0, 0.5704, 0.25], ["H", "8f", 0, 0.1866, 0.5714]], "relaxed_in": "r²SCAN", "starting_structure": "a calculated one from the Alexandria database"}, "ground_state": {"method": "r²SCAN", "program": "dft", "energy_above_hull_meV_per_atom": 55, "magnetic_order": "none"}, "notes_on_the_results": {"notes": ["HSE06 puts the conduction bottom at Γ, so the electrons' masses may differ from these.", "The remaining notes are on the crystal's structure and ground state.", "At its size, the gap in r²SCAN is typically 20 to 40% too narrow, by our tests, and can be under half the real one."]}, "run_times": {"this_property": ["r²SCAN single point with band energies (10 atoms, 144 k-points, bands at 60 k-points): 17 s on 4 vCPUs (Intel Xeon).", "r²SCAN single point with band energies, 5 runs (10 atoms, 144 k-points): from 4 s (bands at 249 k-points) to 12 s (bands at 320 k-points) on 16 vCPUs, summing to 36 s.", "BoltzTraP2, band interpolation and Boltzmann transport (10 atoms, 3 bands, 709 irreducible k-points): 28 s on 4 vCPUs (Intel Xeon).", "Together these used 13 vCPU-minutes."]}}